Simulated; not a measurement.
{"formula": "ZrIrGe2", "space_group": "Immm", "property": "optical response and colour of a metal", "method": {"name": "r²SCAN", "program": "dft", "known_error": "In our tests on 21 metals, its reflectance near 633 nm missed the measured one by 4 percentage points in the median, but by 19 to 28 in copper, TiN and AuAl₂, and in an earlier test by 38 in VN."}, "notes": ["The spectrum is that of independent particles, without local fields or spin–orbit coupling. The free electrons' damping isn't calculated, but taken as 0.1 eV. The transitions between bands are smeared by 0.1 eV, and their lifetimes, which would smooth peaks and dips, are left out.", "A reflectance is a flat surface's at normal incidence, and the colour is that of its mirror reflection in daylight. They and ε are means over polarisations. The film is free-standing and has that mean ε, and the sunlight is AM1.5G. The sphere is far smaller than the wavelength, and a value for a range is a mean over photon energy.", "The lowest plasmon is taken as the first energy at which ε₁ rises through zero with an ε₂ under 2, or under 5 if that zero is sharp. The strongest peak of energy loss can lie far higher. Over 8 eV ε₁ often grazes zero, so the plasmon can be many eV wide, and another zero could have counted. Its energy hasn't been tested against measurement."], "values": {"unscreened_plasma_energy_of_free_electrons_eV": 2.94, "least_unscreened_plasma_energy_over_polarisations_eV": 2.5, "polarisation_of_plasmon_and_onset": "along a", "lowest_plasmon_eV": 19.48, "interband_onset_eV": null, "reflectance_percent": {"450 nm": 48, "550 nm": 50, "633 nm": 49, "650 nm": 48}, "permittivity_at_633_nm": {"ε1": 12, "ε2": 20}, "interband_ε2": {"0.5 eV": 34, "0.75 eV": 29, "1 eV": 18, "1.25 eV": 19, "1.5 eV": 20, "2 eV": 20, "3 eV": 20, "5 eV": 11}, "colour_CIELAB": {"L*": 76, "a*": 0, "b*": 1, "C*": 1}, "sunlight_absorbed_by_an_opaque_piece_percent": 50, "daylight_through_a_10_nm_film_percent": 21, "width_of_hyperbolic_range_eV": 0.0, "absorption_of_a_small_sphere_in_water_um2_per_um3": {"400 to 700 nm": 10, "700 to 1350 nm": 4.7}, "mean_interband_ε2_from_800_to_2500_nm": 23}, "structure": {"cell": {"a": 4.121, "b": 8.613, "c": 15.976}, "sites": [["Zr", "4g", 0, 0.2078, 0], ["Zr", "4i", 0, 0, 0.2021], ["Ir", "8l", 0, 0.2492, 0.3552], ["Ge", "4i", 0, 0, 0.4261], ["Ge", "4j", 0.5, 0, 0.0761], ["Ge", "8l", 0, 0.3461, 0.2043]], "relaxed_in": "r²SCAN", "starting_structure": "a calculated one from the Alexandria database"}, "ground_state": {"method": "r²SCAN", "program": "dft", "energy_above_hull_meV_per_atom": 74, "magnetic_order": "none"}, "notes_on_the_results": {"notes": ["The free electrons' plasma energy is 2.94 eV (3.3 along a, 2.5 along b and 2.9 along c). The plasmon is given for light polarised along a, where the crystal conducts best. That polarisation's ε₁ first rises through zero at 0.97 eV, but with an ε₂ of 16 that is too damped to count as a plasmon. The lowest zero that is sharp, or has little loss, is the plasmon at 19.48 eV.", "For light polarised along a, the ε₂ of the transitions between bands is already over 1 at 0.3 eV, the lowest energy that is looked at, so no onset is given. A clear window, in which it stays under 1 just above the plasmon, is looked for only where the plasmon lies under 5 eV.", "The absorption of a small sphere of it in water has no strong, clear peak between 0.5 and 5 eV, but rises to 46 μm² per μm³ by 5 eV. The sphere's plasmon needs ε₁ near −3.5 and a small ε₂.", "From 3.39 eV to 5.42 eV, ε₁ is negative for one polarisation and positive for another, and that is the widest of several such stretches. But to count as hyperbolic it has to be larger in size than ε₂ in both, and no such range is 0.05 eV wide. Within that stretch it comes nearest at 3.68 eV, where ε is 2.0 + 12i along a, −2.4 + 16i along b and 1.2 + 15i along c.", "The remaining notes are on the crystal's structure and ground state.", "The crystal's relaxation began in space group C2/m with 16 atoms in the primitive cell, and ended within 0.03 Å of the higher symmetry of space group Immm."]}, "run_times": {"this_property": ["r²SCAN single point with independent-particle optics (16 atoms, 225 k-points, 239 bands, k·p interpolation between the k-points): 3.3 min on 16 vCPUs (Intel Xeon)."]}}